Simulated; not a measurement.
{"formula": "AgTi6S12", "space_group": "C2/m", "property": "electric field gradients and quadrupole couplings", "method": {"name": "r²SCAN", "program": "dft", "known_error": "In our tests on 74 crystals, 83 quadrupole couplings of various elements lay typically 10% from the measured ones, and within 25% four times in five, though small ones can be far off."}, "notes": ["The gradients are for atoms at rest. Vzz is the tensor's principal value of largest size. A coupling is the size of eQVzz/h, for the isotope's tabulated quadrupole moment Q (Stone, IAEA, INDC(NDS)-0833, 2021). A site's number counts its element's sites in the structure's order."], "caution": "Some of these results are doubtful; see the notes after them.", "structure": {"cell": {"a": 13.887, "b": 10.288, "c": 5.945, "beta": 115}, "sites": [["Ag", "2a", 0, 0, 0], ["Ti", "4i", 0.2568, 0, 0.2535], ["Ti", "8j", 0.2485, 0.3335, 0.2533], ["S", "4i", 0.1392, 0, 0.4749], ["S", "4i", 0.3637, 0, 0.0255], ["S", "8j", 0.1363, 0.3321, 0.4716], ["S", "8j", 0.1395, 0.1676, 0.9717]], "relaxed_in": "r²SCAN", "starting_structure": "a calculated one from the Materials Project"}, "values": {"sites": {"Ag": {"Vzz_1e21_V_per_m2": -1.67, "asymmetry": 0.27}, "Ti1": {"Vzz_1e21_V_per_m2": -1.49, "asymmetry": 0.0, "Vzz_axis": "at 57° to its shortest bond (to S)", "isotope": "49Ti", "quadrupole_coupling_size_MHz": 8.91, "highest_NQR_line_MHz": 1.91}, "Ti2": {"Vzz_1e21_V_per_m2": -1.83, "asymmetry": 0.04, "Vzz_axis": "at 55° to its shortest bond (to S)", "isotope": "49Ti", "quadrupole_coupling_size_MHz": 10.9, "highest_NQR_line_MHz": 2.34}, "S1": {"Vzz_1e21_V_per_m2": 2.67, "asymmetry": 0.11, "isotope": "33S", "quadrupole_coupling_size_MHz": 4.49, "highest_NQR_line_MHz": 2.25}, "S2": {"Vzz_1e21_V_per_m2": -1.5, "asymmetry": 0.32, "isotope": "33S", "quadrupole_coupling_size_MHz": 2.51, "highest_NQR_line_MHz": 1.28}, "S3": {"Vzz_1e21_V_per_m2": -1.45, "asymmetry": 0.39, "isotope": "33S", "quadrupole_coupling_size_MHz": 2.44, "highest_NQR_line_MHz": 1.25}, "S4": {"Vzz_1e21_V_per_m2": 2.8, "asymmetry": 0.2, "isotope": "33S", "quadrupole_coupling_size_MHz": 4.7, "highest_NQR_line_MHz": 2.37}}}, "ground_state": {"method": "r²SCAN", "program": "dft", "energy_above_hull_meV_per_atom": 0, "magnetic_order": "none"}, "notes_on_the_results": {"notes": ["At Ag, S1, S2, S3 and S4, a coarser mesh of k-points may change the gradient by up to a quarter, or by 0.04 × 10²¹ V/m² where it is small."]}, "run_times": {"this_property": ["r²SCAN single point with electric field gradients, 2 runs (19 atoms): 17 s (288 k-points) and 26 s (540 k-points) on 16 vCPUs (AMD EPYC)."]}}